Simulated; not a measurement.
{"series": "Guests put into the same voids of amorphous Ru₃₇Ta₃₇N₂₆, in which only the guest changes", "guest": "Rh", "host": "amorphous Ru₃₇Ta₃₇N₂₆", "what": "One extra Rh atom, put in turn into each cell's roomiest void and the roomiest that lies 4.5 Å or more from that, and the lowest way that was found out of the place in which it comes to rest. That can be the site of a host atom, which it has pushed away. These are single hops, often uphill or with neighbours moving too, and not a path across the film.", "method": "Plane-wave PAW DFT in our DFT code, in neutral cells at the host's own lattice, with a Gaussian smearing of 0.1 eV and no vibrational terms. r²SCAN relaxed the atoms to about 0.025 eV/Å, and ran climbing-image elastic bands to 0.06, at the one k-point (¼, ¼, ¼) and without the program's default test that a top has only one unstable direction. Its energies are single points with a search for lower electronic states, on a shifted 2×2×2 mesh, with a smooth cutoff centred on 510 eV, and are extrapolated to no smearing. PBEsol and RPBE have the same structures, scaled to the host's volume in that functional, with no relaxation or search of their own, so a very low barrier can come out negative. They start from r²SCAN's state, or for a foreign guest from V to Ni afresh, with a moment on it.", "search": "The learned potential PET-MAD-S 1.6 let the guest fall, up to six times, to any lower state that it found within 2 Å or behind a barrier under 0.3 eV. It then pulled it in up to 16 directions until it rested in a well 2 Å or more away, and relaxed up to six of those paths. r²SCAN ran up to four of the lowest. From r²SCAN's start, another learned potential then made bands to up to 32 points around the guest, and r²SCAN ran up to three of the lowest. Where r²SCAN met a lower start, both searches proposed again from there, for up to six rounds in all. r²SCAN's lowest band from the last start that moves the guest 1.8 Å or more is given, with any that ends in a well preferred. In 2 of the voids a like guest's result pointed to a much lower path or site, so its path, or its whole structure with this guest in its place, was tried too, with more rounds from any lower start. ", "definitions": "The solution energy is the cell's with the guest, less the host's and that of an atom of the guest's element. Where the host relaxed to a lower state once the guest was taken out, that state is the reference (host_settled_by_eV). The barrier is the path's top over its start, and the top over the element is the sum of those two. Any settling of the glass along the path counts in its top and end. An element's reference is its crystal, relaxed in each functional: face-centred cubic Rh. A rate is (kT/h) exp(−barrier/kT), with that prefactor assumed, for a guest that is already at the start. It ignores the hop back, and so is no rate of diffusion. Neighbours lie within 0.45 Å of the sum of the two covalent radii. Charges and volumes are Bader's, and are null where the program warned of unstable basins at or beside the guest, and for Be, whose charges proved erratic. Moments are Hirshfeld's, and in a host that is otherwise no magnet a small one on the cell alone may be an artefact. atoms_near lists those within 3.6 Å of the guest, by their x, y and z from it in Å. band is at the one k-point, and gives each image's distance of the guest from its start in Å, and its energy in eV. Of the other bands, an unfinished one was usually stopped as too high, so its top is no saddle, and one to no well ends under 0.05 eV below its top. band's_warnings are the program's own codes. estimated_change_at_a_relaxed_volume_eV comes from the pressures and the bulk modulus, and isn't included in any value.", "lab_check": "This missed its check. It rests on three loose measurements of Cu's activation energy, with a mark of 25% on average. The last probably includes the energy of solution, and our mean top over the element is 58% under it. We found no value that we could use for amorphous Ta–N, Ta–Si–N, Ti–Si–N, W–N or a carbide. In 32 scored cases in metallic glasses the same barrier was on average 53% off, and too low in all. So these single hops' barriers and rates shouldn't be taken for those of long-range diffusion. No solution energy was checked.", "known_errors": "Sites differ, so in nitrides and carbides a case's mean solution energy has a standard error of about 0.24 eV (34% of its typical size), and its mean barrier one of 0.23 eV (18%). In other hosts those are 0.16 eV (26%) and 0.18 eV (16%). A missed path leaves a barrier too high, and a missed site leaves a solution energy too high and usually its barrier too low. A settling of the glass that no run exposed counts as binding, and leaves a solution energy too low. The later rounds of the search lowered the first round's top by over 0.1 eV in 161 of 791 voids. In 5% of hops the motion across the top is chiefly the host's, so the barrier of the guest's own step may differ. In 15 cases, a search twice as hard from another seed moved 90 solution energies by a mean of 0.24 eV (31% of their mean size): 22 down and 14 up by over 0.1 eV, and at worst by 2.0. It moved 88 barriers by a mean of 0.29 eV (22% of their mean size): 22 down and 24 up by over 0.1 eV, and at worst by 2.5. It moved those 15 cases' mean barriers by a mean of 0.16 eV (12% of their mean size). Going from the one k-point to the mesh moved 1309 barriers of voids and vacancies by a mean of 0.05 eV (5% of their mean size), and a 3×3×3 mesh then moved 16 voids' barriers by a mean of 0.02 eV (1% of their mean size). VASP's r²SCAN, on the same structures, differed from 23 barriers by a mean of 0.005 eV (0.5% of their mean size). The test of a top's order left 13 voids' barriers unchanged, 12 of them in metallic glasses. Three more, in trial cells of nitrides, gave no comparison, as the repeat found a lower start. No larger cell was tried.", "the_host": {"cells": "3 periodic cells with no surface, chosen from four or five for a low energy and no strong Bragg peak, though so small a cell can be partly ordered or demixed. Learned potentials quenched them from the melt (NEP89, under 1 GPa, at about 40 and 100 K/ps), with springs to keep hot anions from pairing. The learned PET-MAD-S 1.6 annealed each briefly and kept whichever of 540 or more local disturbances, swaps of unlike atoms among them, lowered it, and r²SCAN relaxed it to about zero stress. Such a glass can still settle further, and a deposited film can be more porous, less pure or crystalline.", "atoms_in_a_cell": {"N": 28, "Ru": 40, "Ta": 40}, "in_r²SCAN_without_spin": {"density_g_cm3": 13.24, "one_cell's_rough_bulk_modulus_GPa": 230, "states_at_the_Fermi_level_per_eV_and_atom": 0.48, "mean_Bader_charges_e": {"N": -1.59, "Ru": -0.57, "Ta": 1.68}}}, "over_the_voids": {"solution_energy_eV": {"count": 6, "mean": {"r²SCAN": 0.63, "PBEsol": 0.52, "RPBE": 0.6}, "r²SCAN's_range": [0.23, 0.91], "r²SCAN's_standard_error": 0.1, "methods'_agreement_beyond_0.05_eV": {"on_each_member's_sign": {"agree": 6, "disagree": 0}, "on_each_pair's_order": {"agree": 7, "disagree": 4, "too_close_to_tell": 4}}}, "barrier_eV": {"count": 6, "mean": {"r²SCAN": 1.49, "PBEsol": 1.45, "RPBE": 1.4}, "r²SCAN's_range": [0.82], "r²SCAN's_standard_error": 0.25, "methods'_agreement_beyond_0.05_eV": {"on_each_member's_sign": {"agree": 6, "disagree": 0}, "on_each_pair's_order": {"agree": 13, "disagree": 2}}}, "top_over_the_element_eV": {"count": 6, "mean": {"r²SCAN": 2.12, "PBEsol": 1.97, "RPBE": 1.99}, "r²SCAN's_range": [1.05], "r²SCAN's_standard_error": 0.29, "methods'_agreement_beyond_0.05_eV": {"on_each_member's_sign": {"agree": 6, "disagree": 0}, "on_each_pair's_order": {"agree": 13, "disagree": 1, "too_close_to_tell": 1}}}}, "voids": [{"cell": 1, "barrier_eV": {"PBEsol": 1.37, "RPBE": 0.91}, "end_over_start_eV": {"PBEsol": 0.4, "RPBE": -0.15}, "log10_of_the_hop's_rate_per_s": {"100 °C": {"r²SCAN": -1.9, "PBEsol": -5.6, "RPBE": 0.6, "spread": 6.2}, "400 °C": {"r²SCAN": 5.0, "PBEsol": 2.9, "RPBE": 6.4, "spread": 3.5}}, "in_r²SCAN": {"start's_distance_from_the_void_Å": 0.8, "at_the_start": {"neighbours": {"N": {"count": 1, "shortest_Å": 2.49, "mean_Å": 2.49}, "Ru": {"count": 5, "shortest_Å": 2.61, "mean_Å": 2.69}, "Ta": {"count": 4, "shortest_Å": 2.52, "mean_Å": 2.76}}, "charge_e": -0.59, "volume_Å³": 16.2, "moment_μB": 0.0}, "host_atoms_displaced_over_1_Å_at_the_start": {"N": 1}, "rise_in_the_cell's_pressure_on_insertion_GPa": 1.05, "estimated_change_at_a_relaxed_volume_eV": {"solution_energy": -0.02, "barrier": -0.15}, "at_the_top": {"neighbours": {"N": {"count": 1, "shortest_Å": 2.18, "mean_Å": 2.18}, "Ru": {"count": 3, "shortest_Å": 2.57, "mean_Å": 2.71}, "Ta": {"count": 6, "shortest_Å": 2.44, "mean_Å": 2.97}}, "charge_e": -0.66, "volume_Å³": 18.1, "moment_μB": 0.0}, "moving_most_across_the_top": "the guest", "at_the_end": {"neighbours": {"N": {"count": 1, "shortest_Å": 2.38, "mean_Å": 2.38}, "Ru": {"count": 5, "shortest_Å": 2.57, "mean_Å": 2.71}, "Ta": {"count": 5, "shortest_Å": 2.53, "mean_Å": 2.71}}, "charge_e": -0.76, "volume_Å³": 16.2, "moment_μB": 0.0}, "jump_Å": 2.46, "neighbours_left_behind": 5, "other_atoms_that_moved_over_1_Å": ["N 2.3", "Ru 2.2", "N 1.1"], "band": [[0.0, 0.0], [0.1, 0.41], [0.1, 0.23], [0.4, 0.53], [0.8, 0.73], [1.3, 1.14], [1.7, 1.07], [2.0, 0.95], [2.2, 0.54], [2.3, 0.09], [2.5, -0.1]], "other_bands'_tops_eV": ["1.23", "1.58", "1.83", "2.40 (unfinished)", "3.25 (unfinished)", "3.39 (unfinished)"], "moved_with_spin": false, "rise_in_the_cell's_pressure_from_start_to_top_GPa": 1.98}}, {"cell": 1, "took_the_site_of_a_host_atom": "Ta", "doubts": ["Some of these results are doubtful; see the notes after them."], "solution_energy_eV": {"r²SCAN": 0.91, "PBEsol": 0.94, "RPBE": 0.62}, "barrier_eV": {"RPBE": 1.96}, "top_over_the_element_eV": {"PBEsol": 3.03, "RPBE": 2.58}, "end_over_start_eV": {"PBEsol": 1.93, "RPBE": 1.9}, "log10_of_the_hop's_rate_per_s": {"100 °C": {"r²SCAN": -15.2, "PBEsol": -15.2, "RPBE": -13.6, "spread": 1.6}, "400 °C": {"r²SCAN": -2.4, "PBEsol": -2.4, "RPBE": -1.5, "spread": 0.9}}, "in_r²SCAN": {"start's_distance_from_the_void_Å": 2.6, "at_the_start": {"neighbours": {"N": {"count": 2, "shortest_Å": 2.16, "mean_Å": 2.16}, "Ru": {"count": 6, "shortest_Å": 2.65, "mean_Å": 2.9}, "Ta": {"count": 5, "shortest_Å": 2.72, "mean_Å": 2.95}}, "charge_e": -0.24, "volume_Å³": 16.5, "moment_μB": 0.0, "atoms_near": "N 0.97 1.92 0.00; N -1.67 -0.66 -1.21; Ru 2.50 -0.70 -0.54; Ta -0.40 -0.62 2.62; Ru -1.27 1.00 -2.25; Ru -2.01 1.34 1.49; Ta -2.47 -1.32 0.53; Ta -0.85 2.75 -0.33; Ru 0.66 2.02 2.06; Ru 2.19 -0.14 2.13; Ta 1.06 -2.58 -1.27; Ru 1.03 -0.31 -2.93; Ta 1.39 2.12 -2.03"}, "host_atoms_displaced_over_1_Å_at_the_start": {"N": 2, "Ta": 1}, "rise_in_the_cell's_pressure_on_insertion_GPa": 4.36, "estimated_change_at_a_relaxed_volume_eV": {"solution_energy": -0.36, "barrier": -0.08}, "at_the_top": {"neighbours": {"N": {"count": 1, "shortest_Å": 2.1, "mean_Å": 2.1}, "Ru": {"count": 2, "shortest_Å": 2.79, "mean_Å": 2.9}, "Ta": {"count": 7, "shortest_Å": 2.44, "mean_Å": 2.83}}, "charge_e": -0.86, "volume_Å³": 19.1, "moment_μB": 0.0}, "moving_most_across_the_top": "N, 3.1 Å from the guest", "at_the_end": {"neighbours": {"N": {"count": 1, "shortest_Å": 2.12, "mean_Å": 2.12}, "Ru": {"count": 1, "shortest_Å": 3.02, "mean_Å": 3.02}, "Ta": {"count": 7, "shortest_Å": 2.48, "mean_Å": 2.83}}, "charge_e": -0.98, "volume_Å³": 20.4, "moment_μB": 0.0}, "jump_Å": 2.64, "neighbours_left_behind": 9, "other_atoms_that_moved_over_1_Å": ["N 1.5"], "band": [[0.0, 0.0], [0.2, 0.08], [0.8, 0.78], [1.4, 1.37], [1.8, 1.58], [2.2, 1.9], [2.3, 2.09], [2.4, 1.93], [2.4, 1.85], [2.5, 2.01], [2.6, 2.0]], "band's_warnings": ["neb_end_point"], "other_bands'_tops_eV": ["2.57", "3.89", "2.83 (unfinished)", "3.89 (unfinished)", "4.19 (unfinished)"], "moved_with_spin": false, "rise_in_the_cell's_pressure_from_start_to_top_GPa": 0.46}, "notes_on_the_results": {"doubts": ["The end lies under 0.05 eV below the top, on the band or in the single points, so the guest may fall straight back."]}}, {"cell": 2, "doubts": ["Some of these results are doubtful; see the notes after them."], "solution_energy_eV": {"r²SCAN": 0.23, "PBEsol": 0.06, "RPBE": 0.25}, "barrier_eV": {"r²SCAN": 0.82, "PBEsol": 0.66, "RPBE": 0.84}, "top_over_the_element_eV": {"r²SCAN": 1.05, "PBEsol": 0.72}, "end_over_start_eV": {"r²SCAN": 0.77, "RPBE": 0.89}, "log10_of_the_hop's_rate_per_s": {"100 °C": {"r²SCAN": 1.8, "PBEsol": 4.0, "RPBE": 1.6, "spread": 2.4}, "400 °C": {"r²SCAN": 7.0, "PBEsol": 8.2, "RPBE": 6.9, "spread": 1.3}}, "in_r²SCAN": {"start's_distance_from_the_void_Å": 1.4, "at_the_start": {"neighbours": {"N": {"count": 1, "shortest_Å": 2.16, "mean_Å": 2.16}, "Ru": {"count": 1, "shortest_Å": 2.89, "mean_Å": 2.89}, "Ta": {"count": 6, "shortest_Å": 2.52, "mean_Å": 2.79}}, "charge_e": -0.62, "volume_Å³": 19.8, "moment_μB": 0.0}, "host_atoms_displaced_over_1_Å_at_the_start": {}, "rise_in_the_cell's_pressure_on_insertion_GPa": 0.63, "estimated_change_at_a_relaxed_volume_eV": {"solution_energy": -0.01, "barrier": 0.0}, "at_the_top": {"neighbours": {"N": {"count": 2, "shortest_Å": 1.98, "mean_Å": 2.07}, "Ta": {"count": 7, "shortest_Å": 2.64, "mean_Å": 2.95}}, "charge_e": -0.24, "volume_Å³": 19.3, "moment_μB": 0.0}, "moving_most_across_the_top": "the guest", "at_the_end": {"neighbours": {"N": {"count": 3, "shortest_Å": 2.02, "mean_Å": 2.12}, "Ta": {"count": 6, "shortest_Å": 2.67, "mean_Å": 2.88}}, "charge_e": -0.1, "volume_Å³": 19.1, "moment_μB": 0.0}, "jump_Å": 2.1, "neighbours_left_behind": 5, "other_atoms_that_moved_over_1_Å": [], "band": [[0.0, 0.0], [0.4, 0.18], [0.8, 0.21], [1.3, 0.68], [1.8, 0.87], [1.9, 0.84], [2.1, 0.79]], "other_bands'_tops_eV": ["1.25", "1.38", "1.65 (unfinished)"], "moved_with_spin": false, "rise_in_the_cell's_pressure_from_start_to_top_GPa": -0.06}, "notes_on_the_results": {"doubts": ["The end lies under 0.05 eV below the top, on the band or in the single points, so the guest may fall straight back."]}}, {"cell": 2, "solution_energy_eV": {"r²SCAN": 0.81, "PBEsol": 0.79, "RPBE": 0.76}, "barrier_eV": {"r²SCAN": 1.16, "PBEsol": 0.87, "RPBE": 1.19}, "top_over_the_element_eV": {"r²SCAN": 1.97, "PBEsol": 1.66, "RPBE": 1.95}, "end_over_start_eV": {"r²SCAN": 0.67, "PBEsol": 0.34}, "log10_of_the_hop's_rate_per_s": {"100 °C": {"r²SCAN": -2.8, "PBEsol": 1.2, "RPBE": -3.2, "spread": 4.4}, "400 °C": {"r²SCAN": 4.4, "PBEsol": 6.7, "RPBE": 4.2, "spread": 2.5}}, "in_r²SCAN": {"start's_distance_from_the_void_Å": 2.2, "at_the_start": {"neighbours": {"N": {"count": 2, "shortest_Å": 2.24, "mean_Å": 2.25}, "Ru": {"count": 2, "shortest_Å": 2.74, "mean_Å": 2.81}, "Ta": {"count": 7, "shortest_Å": 2.54, "mean_Å": 2.91}}, "charge_e": -0.47, "volume_Å³": 16.6, "moment_μB": 0.0, "atoms_near": "N 1.76 0.03 1.38; N -0.48 1.72 1.40; Ta 1.74 -0.64 -1.74; Ta -0.05 -2.54 -0.22; Ta -2.27 1.25 0.24; Ta 0.11 0.27 2.70; Ru -1.74 -1.22 1.72; N -1.08 2.26 -1.34; Ru -2.52 -1.16 -0.81; Ta -1.23 0.50 -2.69; N 0.74 0.71 -2.89; N 2.09 -2.31 -0.43; Ta -0.31 3.45 0.13; Ta 3.03 1.50 0.77; N -0.18 -1.81 2.97; Ru -0.57 -2.32 -2.57; N 1.74 3.08 0.40"}, "host_atoms_displaced_over_1_Å_at_the_start": {"N": 1}, "rise_in_the_cell's_pressure_on_insertion_GPa": 2.56, "estimated_change_at_a_relaxed_volume_eV": {"solution_energy": -0.13, "barrier": 0.1}, "at_the_top": {"neighbours": {"N": {"count": 4, "shortest_Å": 2.08, "mean_Å": 2.22}, "Ta": {"count": 9, "shortest_Å": 2.59, "mean_Å": 3.03}}, "charge_e": -0.07, "volume_Å³": 15.8, "moment_μB": 0.0, "atoms_near": "N 0.27 -0.80 -1.90; N -1.94 0.85 -0.65; N -1.05 0.16 2.02; N 1.15 1.63 1.16; Ta -1.03 2.16 0.98; Ta 1.37 -2.14 -0.55; Ta -1.72 -1.12 -1.87; N 0.53 -2.35 1.49; Ta -2.75 -0.40 0.96; Ta 2.52 0.07 1.56; N 2.69 1.16 -1.15; Ta 1.73 0.32 -2.75; Ta -1.37 2.11 -2.14; Ta -0.31 -1.43 3.07; Ta 1.86 2.83 -0.34; N -0.41 3.40 -0.68; N 0.59 2.10 -2.80"}, "moving_most_across_the_top": "the guest", "at_the_end": {"neighbours": {"N": {"count": 4, "shortest_Å": 2.05, "mean_Å": 2.17}, "Ru": {"count": 1, "shortest_Å": 2.88, "mean_Å": 2.88}, "Ta": {"count": 7, "shortest_Å": 2.63, "mean_Å": 2.87}}, "charge_e": 0.14, "volume_Å³": 14.6, "moment_μB": 0.0}, "jump_Å": 2.5, "neighbours_left_behind": 7, "other_atoms_that_moved_over_1_Å": ["N 1.2", "N 1.1"], "band": [[0.0, 0.0], [0.1, 0.09], [0.1, 0.08], [0.3, 0.37], [0.9, 0.89], [1.2, 0.87], [1.2, 0.66], [1.8, 1.2], [2.4, 0.85], [2.5, 0.71], [2.5, 0.69]], "band's_warnings": ["neb_end_point"], "other_bands'_tops_eV": ["1.42 (unfinished)", "1.58 (unfinished)", "1.67 (unfinished)", "1.91 (unfinished)", "2.03 (unfinished)"], "moved_with_spin": false, "rise_in_the_cell's_pressure_from_start_to_top_GPa": -1.18}}, {"cell": 3, "solution_energy_eV": {"r²SCAN": 0.45, "PBEsol": 0.58, "RPBE": 0.73}, "barrier_eV": {"PBEsol": 2.56, "RPBE": 2.12}, "top_over_the_element_eV": {"PBEsol": 3.13}, "end_over_start_eV": {"PBEsol": 2.03, "RPBE": 1.53}, "log10_of_the_hop's_rate_per_s": {"100 °C": {"r²SCAN": -19.6, "PBEsol": -21.6, "RPBE": -15.8, "spread": 5.8}, "400 °C": {"r²SCAN": -4.9, "PBEsol": -6.0, "RPBE": -2.7, "spread": 3.3}}, "in_r²SCAN": {"start's_distance_from_the_void_Å": 1.3, "at_the_start": {"neighbours": {"Ru": {"count": 2, "shortest_Å": 3.07, "mean_Å": 3.18}, "Ta": {"count": 8, "shortest_Å": 2.59, "mean_Å": 2.84}}, "charge_e": -1.06, "volume_Å³": 19.3, "moment_μB": 0.0}, "host_atoms_displaced_over_1_Å_at_the_start": {"N": 4}, "rise_in_the_cell's_pressure_on_insertion_GPa": 1.35, "estimated_change_at_a_relaxed_volume_eV": {"solution_energy": -0.03, "barrier": -0.34}, "at_the_top": {"neighbours": {"N": {"count": 1, "shortest_Å": 2.32, "mean_Å": 2.32}, "Ru": {"count": 3, "shortest_Å": 2.74, "mean_Å": 2.8}, "Ta": {"count": 4, "shortest_Å": 2.41, "mean_Å": 2.55}}, "charge_e": -0.86, "volume_Å³": 19.7, "moment_μB": 0.0, "atoms_near": "N 0.93 -0.43 -2.09; Ta -0.37 1.41 -1.92; Ta -0.97 0.59 2.15; Ta 0.90 -2.02 1.07; Ru 0.96 2.56 0.10; Ru 1.97 0.74 1.81; Ru 2.57 0.65 -1.12; N -0.77 -1.54 2.32; Ta -0.06 -2.26 -1.80; N -2.15 1.91 -1.32; N 1.72 -2.77 -0.80; N -0.55 -3.31 0.20"}, "moving_most_across_the_top": "the guest", "at_the_end": {"neighbours": {"N": {"count": 1, "shortest_Å": 2.08, "mean_Å": 2.08}, "Ru": {"count": 4, "shortest_Å": 2.54, "mean_Å": 2.74}, "Ta": {"count": 5, "shortest_Å": 2.4, "mean_Å": 2.81}}, "charge_e": -0.8, "volume_Å³": 18.6, "moment_μB": 0.0}, "jump_Å": 2.95, "neighbours_left_behind": 6, "other_atoms_that_moved_over_1_Å": ["Ru 1.6"], "band": [[0.0, 0.0], [0.0, 0.37], [0.0, 0.4], [0.1, 0.59], [0.1, 0.72], [0.5, 1.37], [1.3, 2.31], [1.7, 2.34], [2.2, 2.44], [2.7, 2.05], [3.0, 1.9]], "other_bands'_tops_eV": ["2.45", "2.46", "2.68 (unfinished)", "2.91 (unfinished)", "3.49 (unfinished)"], "moved_with_spin": false, "rise_in_the_cell's_pressure_from_start_to_top_GPa": 3.02}}, {"cell": 3, "solution_energy_eV": {"r²SCAN": 0.7, "PBEsol": 0.61, "RPBE": 0.61}, "barrier_eV": {"r²SCAN": 1.4, "RPBE": 1.36}, "top_over_the_element_eV": {"r²SCAN": 2.09, "PBEsol": 1.78, "RPBE": 1.97}, "end_over_start_eV": {"r²SCAN": 1.25, "PBEsol": 1.36, "RPBE": 1.23}, "log10_of_the_hop's_rate_per_s": {"100 °C": {"r²SCAN": -6.0, "PBEsol": -3.0, "RPBE": -5.5, "spread": 3.0}, "400 °C": {"r²SCAN": 2.7, "PBEsol": 4.3, "RPBE": 3.0, "spread": 1.6}}, "in_r²SCAN": {"start's_distance_from_the_void_Å": 0.6, "at_the_start": {"neighbours": {"Ru": {"count": 2, "shortest_Å": 2.5, "mean_Å": 2.54}, "Ta": {"count": 7, "shortest_Å": 2.46, "mean_Å": 2.74}}, "charge_e": -1.15, "volume_Å³": 17.0, "moment_μB": 0.0, "atoms_near": "Ta -0.73 1.62 1.70; Ru 0.56 1.68 -1.77; Ta 1.55 -0.49 1.94; Ta -0.82 -0.89 -2.25; Ru 0.21 -2.55 0.31; Ta 2.33 -0.82 -1.12; Ta -2.23 -1.65 0.39; N -2.48 0.32 1.33; Ta -2.49 1.40 -0.52; N -2.59 -0.50 -1.34; N 2.93 0.39 0.43; N -0.24 -0.07 3.04; Ta 2.17 2.34 0.50; N -1.49 2.14 -2.21; N 0.68 3.38 -0.56; N -1.63 3.12 0.46"}, "host_atoms_displaced_over_1_Å_at_the_start": {"N": 1}, "rise_in_the_cell's_pressure_on_insertion_GPa": 2.67, "estimated_change_at_a_relaxed_volume_eV": {"solution_energy": -0.14, "barrier": 0.04}, "at_the_top": {"neighbours": {"N": {"count": 1, "shortest_Å": 2.12, "mean_Å": 2.12}, "Ru": {"count": 2, "shortest_Å": 2.44, "mean_Å": 2.69}, "Ta": {"count": 7, "shortest_Å": 2.52, "mean_Å": 2.83}}, "charge_e": -0.92, "volume_Å³": 17.4, "moment_μB": 0.0, "atoms_near": "N -1.83 0.77 0.76; Ru 0.72 -2.33 0.03; Ta 0.06 -0.52 -2.47; Ta -0.20 2.24 1.19; Ta 2.07 0.11 1.60; Ta -2.35 -0.99 -0.68; Ta -1.90 1.87 -1.11; Ru 1.10 1.90 -1.95; N 0.49 0.93 2.79; N -1.90 0.13 -2.42; Ta 2.92 -0.42 -1.46; Ta -1.57 0.46 2.92; N 3.32 0.86 0.02; Ru 0.10 -2.14 2.71"}, "moving_most_across_the_top": "Ta, 2.6 Å from the guest", "at_the_end": {"neighbours": {"N": {"count": 2, "shortest_Å": 2.14, "mean_Å": 2.14}, "Ru": {"count": 4, "shortest_Å": 2.51, "mean_Å": 2.72}, "Ta": {"count": 5, "shortest_Å": 2.63, "mean_Å": 2.77}}, "charge_e": -0.41, "volume_Å³": 15.4, "moment_μB": 0.0}, "jump_Å": 2.8, "neighbours_left_behind": 5, "other_atoms_that_moved_over_1_Å": ["Ru 1.1"], "band": [[0.0, 0.0], [0.1, 0.1], [0.4, 0.69], [0.8, 1.35], [1.3, 1.04], [1.9, 0.55], [2.0, 0.78], [2.0, 1.07], [2.2, 1.19], [2.5, 1.27], [2.8, 1.14]], "band's_warnings": ["neb_end_point"], "other_bands'_tops_eV": ["1.37", "1.46 (unfinished)", "1.60 (unfinished)", "1.62 (unfinished)", "2.09 (unfinished)"], "moved_with_spin": false, "rise_in_the_cell's_pressure_from_start_to_top_GPa": -0.44}}], "run_times": ["a search for paths on the learned potential PET-MAD-S 1.6 (109 atoms): 6,425 s on 16 vCPUs (AMD EPYC).", "r²SCAN relaxations and elastic bands in our DFT code, for a guest in a void, 17 runs (109 atoms): 62 to 154 s each on one H200.", "searches for saddles and their ends with a learned potential, and not DFT, 10 runs (109 atoms): 36 to 205 s each on one shared H100.", "r²SCAN relaxations and elastic bands in our DFT code, for a guest in a void, 5 runs (109 atoms): 43 to 116 s each on one H100.", "searches for lower electronic states, and single points in r²SCAN, PBEsol and RPBE, in our DFT code, 3 runs (108 to 109 atoms): 48 to 167 s each on one H100.", "a search for paths on the learned potential PET-MAD-S 1.6, 3 runs (109 atoms): 1,375 to 2,659 s each on 4 vCPUs (AMD EPYC, Intel Xeon).", "searches for lower electronic states, and single points in r²SCAN, PBEsol and RPBE, in our DFT code, 6 runs (108 to 109 atoms): 45 to 145 s each on one H200.", "r²SCAN relaxation of an element's crystal in our DFT code (1 atoms): 9 s on 8 vCPUs (AMD EPYC).", "PBEsol relaxation of an element's crystal in our DFT code (1 atoms): 7 s on 8 vCPUs (AMD EPYC).", "RPBE relaxation of an element's crystal in our DFT code (1 atoms): 9 s on 8 vCPUs (AMD EPYC)."]}